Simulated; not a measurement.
{"formula": "Hf4SnC2Sb", "space_group": "P-6m2", "property": "Bader charges", "method": {"name": "r²SCAN, with Bader's analysis of the density", "program": "our DFT code", "known_error": "In our tests on over 100 crystals, our DFT code's and VASP's mean charges of an element differed by 0.01 e in the median, and by about 0.3 e at most, in perchlorates, where our DFT code's match a calculation with all the electrons."}, "notes": ["A Bader charge is not an oxidation state: in a salt it's usually smaller, and in an alloy it also counts how the atoms share the space.", "Our own script averages the atoms' charges, and gives any maximum of the density on a bond between two like atoms of a non-metal or metalloid to those atoms.", "Electrons between the atoms, as in an electride, count as an atom's unless the density has a maximum there.", "The values leave out spin–orbit coupling."], "values": {"mean_charges_e": {"Hf": 1.67, "Sn": -1.0, "C": -2.28, "Sb": -1.09}, "mean_basin_volumes_Å3": {"Hf": 13.6, "Sn": 28.0, "C": 14.5, "Sb": 27.2}}, "structure": {"cell": {"a": 3.374, "c": 14.067}, "sites": [["Hf", "2g", 0, 0, 0.3398], ["Hf", "2h", "1/3", "2/3", 0.168], ["Sn", "1a", 0, 0, 0], ["C", "2i", "2/3", "1/3", 0.2537], ["Sb", "1d", "1/3", "2/3", 0.5]], "relaxed_in": "r²SCAN", "starting_structure": "a calculated one from the Open Quantum Materials Database"}, "ground_state": {"method": "r²SCAN", "program": "our DFT code", "energy_above_hull_meV_per_atom": 41, "magnetic_order": "none"}, "run_times": {"this_property": ["Our DFT code, r²SCAN single point with Bader charges (8 atoms, 900 k-points): 38 s on 4 vCPUs (AMD EPYC)."]}}